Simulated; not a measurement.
{"formula": "YCo4Si6", "space_group": "I-42m", "property": "orbital make-up of the electronic states", "method": {"name": "r²SCAN, with Löwdin's projections of the states", "program": "our DFT code", "known_error": "In our tests on 61 crystals, our DFT code and VASP agreed within 0.05 eV on a centre and 1 point on a share nine times in ten, but another choice of orbitals often changes a share by 10 to 60% of itself, and typically moves a centre by 0.1 eV, or by 0.3 for an early metal's d and 0.7 for a metal's p."}, "notes": ["Our DFT code projects the states on free atoms' orbitals, made orthogonal by Löwdin's method, and our own script averages over energy, so counts and shares are approximate.", "A shell's centre is the mean energy of the middle 80% of its filled states, over all its element's atoms, and its marks are the means around their 10% and 90% points. Its count includes its share of the bonds, so a formally empty shell has one too.", "Energies are from the Fermi level, and states are counted down to −12 eV, or −17 for Y 4d and Si 3p. A shell may have gaps between its marks, so its centre is a mean and needn't be a level. Weight in a distant band can pull a mark far out, and the centre too.", "Densities of states are of both spins, and are converged to about 5%, except beside narrow peaks and in dips. Those at the Fermi level are averaged over about 0.1 eV, so beside a steep edge they take in its tail.", "The rest of the states lies in shells that aren't named, such as most elements' outer s, or in no orbital, as between the atoms. Most metals' empty p shells aren't projected on, so their neighbours' counts and shares take in part of that weight.", "The d shell of Y is wide enough to take in part of the neighbours' states, so its weight in the filled states and at the Fermi level can be too high.", "The remaining notes are on the crystal's structure and ground state.", "r²SCAN puts the magnetic metals Cr, Fe and Co too low in energy beside many of their compounds, so one that has been made can seem unstable, most of all where that element is among its competing phases."], "structure": {"cell": {"a": 6.038, "c": 8.209}, "sites": [["Y", "2a", 0, 0, 0], ["Co", "8i", 0.1723, 0.1723, 0.4097], ["Si", "4c", 0, 0.5, 0], ["Si", "8i", 0.1821, 0.1821, 0.6914]], "relaxed_in": "r²SCAN", "starting_structure": "a calculated one from the Open Quantum Materials Database"}, "values": {"filled_shells": {"Y 4d": {"electrons_per_atom": 2.3, "centre_eV": -3.94, "lower_mark_eV": -9.2, "upper_mark_eV": -1.3}, "Co 3d": {"electrons_per_atom": 8.1, "centre_eV": -2.63, "lower_mark_eV": -4.9, "upper_mark_eV": -1.3}, "Si 3p": {"electrons_per_atom": 2.8, "centre_eV": -4.42, "lower_mark_eV": -8.8, "upper_mark_eV": -1.7}}, "states_at_the_fermi_level_per_eV_per_atom": 0.42, "mean_states_per_eV_per_atom_in_ranges_from_the_fermi_level": {"−1.5 to 0 eV": 0.31, "−0.3 to 0 eV": 0.31, "0 to 0.3 eV": 0.52, "0 to 1.5 eV": 0.43}, "shares_at_the_fermi_level_percent": {"Co 3d": 58, "Si 3p": 30, "Y 4d": 6, "the rest": 5}, "states_at_the_fermi_level_per_eV_per_atom_of_its_element": {"Y 4d": 0.29, "Co 3d": 0.68, "Si 3p": 0.24}}, "ground_state": {"method": "r²SCAN", "program": "our DFT code", "energy_above_hull_meV_per_atom": 106, "magnetic_order": "none"}, "notes_on_the_results": {"notes": ["Within 1.5 eV of the Fermi level the density of states, per eV and atom and averaged over about 0.1 eV, is highest (0.87) at −1.35 eV. Unaveraged, it is under 0.002, as in a gap or a very light band, from about −1.18 to −0.93 eV."]}, "run_times": {"this_property": ["Our DFT code, r²SCAN single point with density of states (11 atoms, 8×8×8 k-mesh, 15×15×15 k-mesh for the density of states): 31 s on 16 vCPUs (AMD EPYC)."]}}